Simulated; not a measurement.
{"formula": "Ba4Rh", "space_group": "Cmmm", "property": "Bader charges", "method": {"name": "r²SCAN+rVV10, with Bader's analysis of the density", "program": "our DFT code", "known_error": "In our tests on over 100 crystals, our DFT code's and VASP's mean charges of an element differed by 0.01 e in the median, and by about 0.3 e at most, in perchlorates, where our DFT code's match a calculation with all the electrons."}, "notes": ["Sites are numbered by element in the order of the structure's list, and are given only where an element's atoms differ by 0.05 e or more.", "A Bader charge is not an oxidation state: in a salt it's usually smaller, and in an alloy it also counts how the atoms share the space.", "Our own script averages the atoms' charges, and gives any maximum of the density on a bond between two like atoms of a non-metal or metalloid to those atoms.", "Electrons between the atoms, as in an electride, count as an atom's unless the density has a maximum there."], "caution": "The crystal's structure or ground state is in some doubt; see the notes after the results.", "structure": {"cell": {"a": 9.158, "b": 12.103, "c": 4.57}, "sites": [["Ba", "4g", 0.2747, 0, 0], ["Ba", "4j", 0, 0.2551, 0.5], ["Rh", "2c", 0.5, 0, 0.5]], "relaxed_in": "r²SCAN+rVV10", "starting_structure": "a calculated one from the Open Quantum Materials Database"}, "values": {"mean_charges_e": {"Ba": 0.54, "Rh": -1.91}, "charges_of_unlike_sites_e": {"Ba1": 0.66, "Ba2": 0.41}, "mean_basin_volumes_Å3": {"Ba": 51.2, "Rh": 42.1}, "electrons_outside_the_atoms_per_formula_unit": 0.23}, "ground_state": {"method": "r²SCAN+rVV10", "program": "our DFT code", "energy_above_hull_meV_per_atom": 0, "magnetic_order": "none"}, "notes_on_the_results": {"notes": ["The density has maxima away from the nuclei, whose 0.23 electrons per formula unit belong to no atom.", "The basins leave out 3% of the cell, where the density is under 0.001 electrons per bohr³ or belongs to no atom.", "The remaining notes are on the crystal's structure and ground state.", "The crystal's relaxation moved far from the starting structure.", "The crystal's relaxation began in space group P2/m with 5 atoms in the primitive cell, and ended within 0.03 Å of the higher symmetry of space group Cmmm."]}, "run_times": {"this_property": ["Our DFT code, r²SCAN+rVV10 single point with Bader charges (5 atoms, 336 k-points): 11 s on 16 vCPUs (AMD EPYC)."]}}